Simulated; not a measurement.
{"formula": "Ba3Rh2O7", "space_group": "I4/mmm", "property": "optical response and colour of a metal", "method": {"name": "r²SCAN", "program": "dft", "known_error": "In our tests on 21 metals, its reflectance near 633 nm missed the measured one by 4 percentage points in the median, but by 19 to 28 in copper, TiN and AuAl₂, and in an earlier test by 38 in VN."}, "notes": ["The spectrum is that of independent particles, without local fields or spin–orbit coupling. The free electrons' damping isn't calculated, but taken as 0.1 eV. The transitions between bands are smeared by 0.1 eV, and their lifetimes, which would smooth peaks and dips, are left out.", "A reflectance is a flat surface's at normal incidence, and the colour is that of its mirror reflection in daylight. They and ε are means over polarisations. The film is free-standing and has that mean ε, and the sunlight is AM1.5G. The sphere is far smaller than the wavelength, and a value for a range is a mean over photon energy. The dip is the lowest clear local minimum from 390 to 750 nm, and its place is only rough.", "These are the figures of the magnetic order that is given, and can change much with that order. The plasma energy and colour can be far off if the moments are false.", "The lowest plasmon is taken as the first energy at which ε₁ rises through zero with an ε₂ under 2, or under 5 if that zero is sharp.", "The remaining notes are on the crystal's structure and ground state.", "Without a U, r²SCAN can turn an insulating oxide or halide with moments into a metal.", "r²SCAN can give a metal moments that are too large, or that the real one lacks, and can choose the wrong order."], "caution": "The crystal's structure or ground state is in some doubt; see the notes after the results.", "structure": {"cell": {"a": 4.005, "c": 21.423}, "sites": [["Ba", "2a", 0, 0, 0], ["Ba", "4e", 0, 0, 0.1836], ["Rh", "4e", 0, 0, 0.4036], ["O", "2b", 0, 0, 0.5], ["O", "4e", 0, 0, 0.3098], ["O", "8g", 0, 0.5, 0.0959]], "relaxed_in": "r²SCAN", "starting_structure": "a calculated one from the Alexandria database"}, "values": {"unscreened_plasma_energy_of_free_electrons_eV": 2.91, "least_unscreened_plasma_energy_over_polarisations_eV": 0.12, "polarisation_of_plasmon_and_onset": "across c", "lowest_plasmon_eV": null, "interband_onset_eV": null, "reflectance_percent": {"450 nm": 15, "550 nm": 25, "633 nm": 27, "650 nm": 27}, "permittivity_at_633_nm": {"ε1": 4.8, "ε2": 4.5}, "dip_in_reflectance": {"wavelength_nm": 420, "reflectance_percent": 11}, "interband_ε2": {"0.5 eV": 2.4, "0.75 eV": 9.2, "1 eV": 1.2, "1.25 eV": 2.3, "1.5 eV": 2.9, "2 eV": 4.6, "3 eV": 2.0, "5 eV": 10}, "colour_CIELAB": {"L*": 57, "a*": -5, "b*": 13, "C*": 14}, "sunlight_absorbed_by_an_opaque_piece_percent": 69, "daylight_through_a_10_nm_film_percent": 59, "width_of_hyperbolic_range_eV": 0.35, "absorption_of_a_small_sphere_in_water_um2_per_um3": {"400 to 700 nm": 18, "700 to 1350 nm": 14}, "mean_interband_ε2_from_800_to_2500_nm": 3.7}, "ground_state": {"method": "r²SCAN", "program": "dft", "energy_above_hull_meV_per_atom": 50, "magnetic_order": "antiferromagnetic", "kind_of_order_is_decided_in_this_method": false}, "notes_on_the_results": {"notes": ["The free electrons' plasma energy is 2.91 eV (3.6 across c and 0.1 along c). The plasmon is given for light polarised across c, where the crystal conducts best. That polarisation's ε₁ first rises through zero at 1.25 eV, but with an ε₂ of 3.8 that is too damped to count as a plasmon. With such a loss a zero counts only if its width is under a fifth of its energy, and this one's width is 0.71 eV. That polarisation has no plasmon up to 24 eV. By axis, the lowest plasmons are: none under 8 eV (a zero at 1.25 eV is too damped) across c and 0.90 eV along c.", "Up to 8 eV, the mean ε₂ of the transitions between bands has local peaks of 11 at 0.7 eV, 5.5 at 2.2 eV and 9.8 at 5.0 eV. For light polarised across c, the ε₂ of the transitions between bands is already over 1 at 0.3 eV, the lowest energy that is looked at, so no onset is given. But it falls under 1 higher up. Counting only energies below 5 eV, it stays there longest from 3.14 eV, and that stretch ends at 3.46 eV.", "At 633 nm, depending on the polarisation, it reflects 24% across c and 32% along c, a contrast of 7 points by the unrounded values.", "Between 0.5 and 5 eV, a small sphere of it in water absorbs with its most prominent peak at 2.60 eV, where its cross-section for each volume is 30 μm² per μm³ and ε is 0.11 + 3.1i for the polarisation that absorbs most. By 5 eV that cross-section has risen further, to 42. The sphere's plasmon needs ε₁ near −3.5 and a small ε₂.", "From 0.3 eV, the lowest energy that is looked at, to 0.65 eV the crystal is hyperbolic: ε₁ is negative for one polarisation and positive for another, and in both larger in size than ε₂. The loss matters least at 0.50 eV, where ε is −41 + 12i across c and 19 + 2.2i along c. Its upper end is set by the positive ε₁, and just beyond it ε is 18 + 20i along c.", "The remaining notes are on the crystal's structure and ground state.", "The magnetic order is undecided, since the lowest states are too close to rank with confidence.", "The ground state leaves out spin–orbit coupling, which is strong on Rh, and can change or remove the moments, and with them the order and any gap."]}, "run_times": {"this_property": ["r²SCAN single point with independent-particle optics (12 atoms, 576 k-points, 135 bands, k·p interpolation between the k-points, spin-polarised): 74 s on 16 vCPUs (AMD EPYC)."]}}